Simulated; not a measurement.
{"defect": "Hf in place of Ga", "place": "3.8 Å into the amorphous InGa₃Zn₂O₈ from interface 1, amorphous InGa₃Zn₂O₈ under amorphous HfO₂", "stack": "amorphous HfO₂ on amorphous InGa₃Zn₂O₈", "series": ["Hf on the Ga site of amorphous InGa₃Zn₂O₈ in a stack of amorphous HfO₂ on amorphous InGa₃Zn₂O₈, by its depth at interface 1, amorphous InGa₃Zn₂O₈ under amorphous HfO₂"], "model": "The clean cell has 260 atoms and is 11.0 × 11.0 Å in the plane. It repeats 14 Å of amorphous InGa₃Zn₂O₈ and 12 Å of amorphous HfO₂, with no vacuum. The periodic stack has 14 Å of amorphous InGa₃Zn₂O₈ and 12 Å of amorphous HfO₂, with two abrupt interfaces and no hydrogen. Both glasses were melted and quenched together, with walls to keep their cations from mixing, on the learned potential NEP89, and then annealed on the learned potential PET-MAD, while a restraint kept the layers from polarising along the normal. This one was chosen from 8 that r²SCAN relaxed, by their energies, gaps, built-in fields and odd coordinations. It was quenched as InGaZnO₄, and Ga then replaced half of the In, evenly in depth and on the sites with fewer neighbours. r²SCAN aged it by keeping whichever of 601 local disturbances lowered it, and relaxed its atoms and its period at a fixed area. The glass rearranged on that replacement, with atoms moving by up to 2.3 Å, so a site may have other neighbours than in the InGaZnO₄ stack. It is one model of many possible local structures.", "method": "Plane-wave PAW DFT in our DFT code, with waves that fade out about a cutoff of 510 eV and end at 561, the one k-point (¼, ¼, ¼) and 0.01 eV of Gaussian smearing. The meta-GGA r²SCAN and the screened hybrid HSE06 each relaxed all the atoms, at a fixed lattice. The learned potential PET-MAD, which knows no charge, relaxed 42 starts near this site and proposed 10 forms. Rough neutral single points, and then the relaxed states' orbitals, suggested which charges could be stable with the Fermi level between about 0.0 and 3.1 eV on HSE06's scale below. No charge past ±4 was tried, nor past ±2 in a cell that differs from the clean one only by an O atom or an added H. r²SCAN relaxed the likeliest forms, and some that were built by rule, with the charge +1 or 0. In each charge that it held, it also relaxed any new form among the lowest two that another learned potential found from those forms and 32 or more distortions. That search had two rounds, whose starts and forms are counted together, repeats included. The second had more and other distortions, and handed up to twice as many forms to r²SCAN. HSE06 relaxed the lowest of them and further starts, with the charge +1 or 0. Each charge's lowest state was then solved again, in every functional, with a free spin and a search for lower electronic states. A charge counts only if it stays at the defect. Its periodic images are removed by this study's own solution of Komsa and Pasquarello's model, with a Gaussian charge and a fitted dipole between layers of calculated permittivity, lined up at the far atoms. As a check, HSE06 relaxed each state again in a cell of twice the area, without that search. A layer's band edges are calculated apart, in the same functional on a k-mesh, and lined up by the potential at its inner atoms. They are the bulk material's, and lack a thin layer's confinement, though a monolayer's are those of the lone sheet. A crystal's have r²SCAN's shift from spin–orbit coupling, which nothing else has, and a glass's lie in the tails of its bands. No energy has vibrations or temperature.", "known_errors": "Against 10 measured levels of dangling bonds at Si and SiC under SiO₂, HSE06 was 0.58 eV off on average (28% of the gap). That failed our check, as it did no better between like cases than predicting no change. On Si its +1/0 levels were on average 0.31 eV too low (28%), and its 0/−1 levels 0.13 eV too high (12%). On SiC those of a C adatom over a second-layer C, which may not be the measured centre, were 2.01 eV too high (62%). Against 46 measured levels of main-group defects in bulk crystals, placed in the middle of such stacks' channels, HSE06 gave a value for 43, and was 0.13 eV off on average (7% of the gap). That missed our marks, but beat predicting no change between like cases. Against 24 measured levels of transition metals placed likewise, HSE06 was 0.18 eV off on average (13% of the gap). That passed our check. Against 9 measured levels in insulators, which are less surely assigned, HSE06 gave a value for 7, and was 0.54 eV off on average (8% of the insulator's calculated gap), mostly too low. That missed our marks, but beat predicting no change between like cases. Against 36 measured valence offsets at insulators, HSE06 was 0.73 eV off on average (36% of their size), mostly too low. That missed our marks, but beat predicting no change between like cases. HSE06's isotropic hyperfine couplings were a median of 22% from 9 measured ones. That missed our marks, but beat predicting no change between like cases. A 4×4 k-mesh moved r²SCAN's formation energies of seven defects by up to 0.03 eV (about 1%) in a stack on Si that is 12 Å wide, and a Si vacancy's by 0.18 eV (about 5%) in one of 11 Å. The search for forms had one round unless the method says two, and it can miss a lower one, above all in a glass. After one round, a harder search put some charge over 0.1 eV lower in r²SCAN in 18 of 70 random defects, by 0.55 eV on average (19% of those formation energies) and up to 1.3. After two, a third round did so in 8 of 50 others, by 0.47 eV on average (23% of those formation energies) and up to 1.0. A state with fewer than two unpaired electrons had our DFT code's light search for lower electronic states, and its standard one lowered none of 180 such states. In 139 defects, VASP's r²SCAN levels on the same structures differed by 0.02 eV on average (0.8% of the first layer's HSE06 gap).", "notes": ["None of the other charges that were tried gave HSE06 a deep level in that range. This cell can't show a shallow level.", "In HSE06 the valence band of amorphous HfO₂ reaches into the gap of amorphous InGa₃Zn₂O₈, to 0.45 eV, so a level or a Fermi level under that lies in that band."], "conventions": "Edges, levels and orbitals count from each functional's own valence edge of amorphous InGa₃Zn₂O₈, where that layer comes nearest to the defect. A formation energy has the Fermi level there, and exchanges atoms with hcp Hf and α-Ga. A solid element has its r²SCAN structure, a dense k-mesh, and no spin unless it's Cr, Mn, Fe, Co or Ni. A hybrid's energy for a metal is a doubtful zero, as the program often warned there of an unstable state, and its search lowered Co and Ni by 0.1 to 0.3 eV an atom. Atoms keep their numbers in the clean stack. The near atoms' places count from the defect's centre, with z across the layers. Each is at its periodic image nearest that, so a bond may cross the cell's edge. An IAO charge is an atom's charge in our DFT code's intrinsic atomic orbitals.", "the_site_in_the_clean_stack_in_HSE06": {"atoms": [{"atom": "Ga5", "bonds_angstrom": ["O 1.891", "O 1.914", "O 1.928", "O 1.952", "O 1.991"], "iao_charge": 1.08}]}, "band_edges_eV": {"HSE06": {"amorphous InGa₃Zn₂O₈": {"valence": 0.0, "conduction": 2.86}, "amorphous HfO₂": {"valence": 0.45, "conduction": 6.0}}, "HISS": {"amorphous InGa₃Zn₂O₈": {"valence": 0.0, "conduction": 3.81}, "amorphous HfO₂": {"valence": 0.48, "conduction": 6.84}}, "TASK": {"amorphous InGa₃Zn₂O₈": {"valence": 0.0, "conduction": 2.71}, "amorphous HfO₂": {"valence": 0.31, "conduction": 5.63}}, "r²SCAN": {"amorphous InGa₃Zn₂O₈": {"valence": 0.0, "conduction": 1.71}, "amorphous HfO₂": {"valence": 0.34, "conduction": 4.78}}}, "lowest held charges as the Fermi level rises through the gap of amorphous InGa₃Zn₂O₈": {"HSE06": ["+1"], "HISS": ["+1"], "TASK": ["+1"], "r²SCAN": ["+1"]}, "charge_states": [{"charge": "+1", "formation_energy_eV": {"HSE06": -7.35, "HISS": -8.29, "r²SCAN": -6.47}, "in_HSE06": {"net_spin_moment_mu_B": 0, "atoms": [{"atom": "Hf261", "bonds_angstrom": {"O249": 2.046, "O218": 2.063, "O250": 2.076, "O191": 2.1, "O105": 2.131, "O260": 2.156}, "iao_charge": 1.62}, {"atom": "Ga2", "bonds_angstrom": {"O90": 1.848, "O78": 1.871, "O212": 1.903, "O249": 1.934, "O91": 2.108}, "iao_charge": 1.03, "iao_charge_in_the_clean_stack": 1.06}, {"atom": "O195", "bonds_angstrom": {"Ga15": 1.961, "Hf143": 2.157, "Hf144": 2.257}, "bond_angles_degrees": [88.7, 99.5, 101.6], "iao_charge": -0.82, "iao_charge_in_the_clean_stack": -0.8}, {"atom": "Ga3", "bonds_angstrom": {"O80": 1.859, "O101": 1.872, "O95": 1.925, "O105": 1.945}, "bond_angles_degrees": [83.9, 97.1, 98.8, 103.0, 130.2, 150.6], "iao_charge": 1.05, "iao_charge_in_the_clean_stack": 1.04}, {"atom": "O249", "bonds_angstrom": {"Ga2": 1.934, "Zn42": 1.966, "Hf261": 2.046}, "bond_angles_degrees": [92.4, 115.9, 124.1], "iao_charge": -0.92, "iao_charge_in_the_clean_stack": -0.88}, {"atom": "Zn41", "bonds_angstrom": {"O85": 1.881, "O76": 1.89, "O84": 1.91, "O229": 2.28}, "bond_angles_degrees": [82.3, 102.4, 104.1, 104.5, 115.3, 135.0], "iao_charge": 1.5, "iao_charge_in_the_clean_stack": 1.52}, {"atom": "O191", "bonds_angstrom": {"Ga11": 1.829, "Hf261": 2.1, "In26": 2.169}, "bond_angles_degrees": [104.3, 110.5, 128.4], "iao_charge": -0.8, "iao_charge_in_the_clean_stack": -0.95}, {"atom": "Hf164", "bonds_angstrom": {"O221": 1.941, "O248": 2.007, "O88": 2.092, "O198": 2.126, "O117": 2.179, "O73": 2.441}, "iao_charge": 1.58, "iao_charge_in_the_clean_stack": 1.61}], "new_bonds_angstrom": {"Zn41–O229": 2.28, "Zn51–O95": 2.29, "O73–Hf164": 2.44, "O105–Hf261": 2.13, "Hf173–O201": 2.23, "Hf178–O242": 2.14, "O191–Hf261": 2.1, "O218–Hf261": 2.06, "O249–Hf261": 2.05, "O250–Hf261": 2.08, "O260–Hf261": 2.16}, "broken_bonds_angstrom": {"Ga2–O195": 2.63, "Ga3–O249": 2.77, "Zn41–O191": 3.59, "Hf164–O201": 3.4, "Hf166–O221": 3.25, "Hf172–O242": 3.05, "Hf176–O221": 2.93}, "largest_move_of_a_host_atom_angstrom": {"within 5 Å": 0.91, "beyond": 0.97}, "included_correction_for_periodic_images_eV": 0.04, "near_atoms_angstrom": {"Hf261": [0.0, 0.0, 0.0], "O249": [-0.88, -1.84, -0.16], "O218": [-1.74, 0.69, 0.86], "O250": [0.5, 2.01, -0.15], "O191": [1.46, -0.57, 1.39], "O105": [1.6, -0.76, -1.19], "O260": [-0.83, 0.22, -1.98], "Zn42": [-2.13, -1.22, -1.54], "O195": [-0.93, -0.63, 3.1], "Ga3": [1.5, -2.7, -1.3], "Ga9": [-0.77, 3.13, -0.91], "In26": [3.31, -0.58, 0.26], "Ga2": [-1.42, -2.66, 1.51], "Ga19": [1.88, 2.72, 0.94], "Ga15": [-1.96, 1.0, 2.76], "Ga11": [1.43, -1.98, 2.57], "Ga20": [-3.3, 1.6, 0.24], "O76": [1.43, 2.28, 2.66], "O78": [0.3, -3.25, 1.94], "O212": [-3.06, -1.76, 1.85], "O95": [3.15, -2.63, -0.31], "O101": [1.2, -2.82, -3.14], "O80": [0.86, -4.32, -0.66], "O90": [-2.2, -4.18, 0.81], "Hf143": [0.14, -0.11, 4.91], "Zn41": [2.82, 1.71, 3.81], "Hf144": [-2.77, -1.56, 4.01], "O91": [-1.92, -3.42, 3.41], "O84": [1.86, 0.92, 5.26], "O85": [4.57, 1.06, 3.57], "O229": [3.06, 3.41, 5.31], "O117": [4.23, -2.18, 5.75], "O198": [2.46, 0.06, 7.71], "O73": [4.88, 0.6, 6.45], "Hf164": [4.08, -1.31, 7.74], "O221": [3.1, -2.46, 8.95], "O88": [-5.38, -2.73, 7.75], "O248": [5.32, -0.21, 8.88]}}, "change of HSE06's formation energy in a cell of twice the area, eV": 0.13, "higher_forms_without_the_electronic_search": {"r²SCAN": [{"eV_higher": 0.1, "net_spin_moment_mu_B": 0, "new_bonds_angstrom": {"Zn41–O229": 2.29, "O105–Hf261": 2.13, "Hf178–O242": 2.55, "O191–Hf261": 2.1, "O218–Hf261": 2.07, "O249–Hf261": 2.05, "O250–Hf261": 2.07, "O260–Hf261": 2.17}, "broken_bonds_angstrom": {"Ga2–O195": 2.5, "Ga3–O249": 2.73, "Zn41–O191": 3.55}}, {"eV_higher": 0.24, "net_spin_moment_mu_B": 0, "new_bonds_angstrom": {"In25–O118": 2.43, "Zn56–O260": 2.29, "O76–Hf261": 2.57, "O105–Hf261": 2.25, "Hf178–O242": 2.46, "O191–Hf261": 2.13, "O195–Hf261": 2.27, "O218–Hf261": 2.07, "O249–Hf261": 2.06, "O250–Hf261": 2.06}, "broken_bonds_angstrom": {"Ga2–O195": 2.53, "Ga3–O249": 2.63, "Ga8–O211": 2.89}}, {"eV_higher": 0.49, "net_spin_moment_mu_B": 0, "new_bonds_angstrom": {"Ga9–O260": 2.16, "Zn42–O90": 2.05, "Zn60–O213": 2.23, "O73–Hf164": 2.44, "O105–Hf261": 2.11, "Hf171–O255": 2.58, "Hf173–O201": 2.27, "Hf178–O242": 2.12, "O191–Hf261": 2.16, "O218–Hf261": 2.07, "O249–Hf261": 2.01, "O250–Hf261": 2.08, "O260–Hf261": 2.09}, "broken_bonds_angstrom": {"Ga3–O249": 2.69, "Ga8–O211": 2.89, "In28–O90": 3.19, "In38–O123": 2.77, "Ga40–O123": 2.85, "Zn41–O191": 3.53, "Zn42–O260": 3.86, "Zn60–O109": 2.59, "Hf164–O201": 3.39, "Hf172–O242": 3.16}}]}}], "to_add_to_HSE06's_formation_energies_eV": {"with Hf from amorphous HfO₂ that is in equilibrium with the element O": 10.39}, "charges_tried_and_not_held": {"HSE06": {"0": "an electron lay in the stack's own empty states, wholly or in part"}, "r²SCAN": {"0": "an electron lay in the stack's own empty states, wholly or in part"}}, "agreement_of_the_functionals": {"formation_energies_of_one_sign": "1 of 1"}, "run_times": ["r²SCAN relaxation in our DFT code, 9 runs (260 atoms): 211 to 573 s each on 16 vCPUs (AMD EPYC, Intel Xeon, Intel Xeon Platinum 8488C).", "search of the defect's forms with the learned potential PET-MAD, 2 runs (260 atoms): 328 to 341 s each on 16 vCPUs (AMD EPYC).", "r²SCAN single point with a search for lower states in our DFT code, 2 runs (260 atoms): 201 to 362 s each on 32 vCPUs (AMD EPYC, AMD EPYC 9755).", "r²SCAN rough single points on the proposed forms in our DFT code, 2 runs (260 atoms): 80 to 166 s each on 16 vCPUs (AMD EPYC, Intel Xeon).", "relaxations with a learned potential, and not DFT, 2 runs (260 atoms): 9 to 13 s each on one shared H100.", "HSE06 relaxation in our DFT code, 3 runs (260 atoms): 405 to 1,430 s each on 32 vCPUs (AMD EPYC, AMD EPYC 9755).", "HSE06 single point with a search for lower states in our DFT code, 2 runs (260 atoms): 1,134 to 2,584 s each on 32 vCPUs (AMD EPYC, Intel Xeon).", "HISS single point with a search for lower states in our DFT code (260 atoms): 80 s on one H100.", "HISS single point with a search for lower states in our DFT code (260 atoms): 1,857 s on 32 vCPUs (Intel Xeon).", "TASK single point with a search for lower states in our DFT code (260 atoms): 19 s on one H100.", "TASK single point with a search for lower states in our DFT code (260 atoms): 219 s on 32 vCPUs (AMD EPYC).", "r²SCAN relaxation in our DFT code (260 atoms): 15 s on one H100.", "HSE06 relaxation in our DFT code (520 atoms): 54 s on one H200.", "HSE06 relaxation in our DFT code (520 atoms): 76 s on one H100."]}